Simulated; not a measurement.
{"formula": "Al(SO4)F", "space_group": "C2/c", "property": "electronic permittivity and Born charges", "method": {"name": "HSE06 perturbation theory, with the ions held, on the structure from r²SCAN", "program": "dft", "known_error": "In our tests of HSE06 on 19 crystals without moments, the electronic permittivity was typically 2% from the measured one, and at worst 35% too low."}, "notes": ["The indices and the reflectance, at normal incidence, hold well below the gap and above the vibrations, and the polarisability is by Clausius and Mossotti's relation. A single permittivity is a mean over directions, and the single index and the reflectance follow from the mean electronic permittivity. The principal indices are listed lowest first, and the birefringence is their spread.", "Tensors have x along a and y in the plane of a and b, and a Born tensor is that of the atom at its site's listed position, with a row for each direction of the field. An element's sites are numbered in the structure's order.", "The structure's stability wasn't tested in HSE06.", "The remaining notes are on the crystal's structure and ground state.", "The gap in r²SCAN is typically 20 to 30% too narrow, by our tests."], "values": {"electronic_permittivity": 2.37, "refractive_index": 1.54, "principal_refractive_indices": [1.517, 1.541, 1.558], "birefringence": 0.041, "reflectance_below_the_gap": 0.045, "electronic_polarisability_Å3_per_formula_unit": 5.72, "electronic_permittivity_tensor": [[2.36, 0, 0.06], [0, 2.37, 0], [0.06, 0, 2.37]], "born_charges_e": [{"site": "Al", "mean": 3.33, "tensor": [[3.34, -0.63, -0.05], [-0.66, 3.34, 0.21], [0.46, 0.33, 3.3]]}, {"site": "S", "mean": 3.66, "tensor": [[3.59, 0, 0.56], [0, 3.7, 0], [0.08, 0, 3.69]]}, {"site": "O1", "mean": -1.44, "tensor": [[-1.22, 0.41, 0.26], [0.42, -1.75, -0.58], [0.29, -0.63, -1.34]]}, {"site": "O2", "mean": -1.5, "tensor": [[-1.74, -0.59, -0.69], [-0.59, -1.33, -0.45], [-0.69, -0.44, -1.43]]}, {"site": "F", "mean": -1.11, "tensor": [[-1.0, 0, 0.34], [0, -0.89, 0], [0.25, 0, -1.43]]}]}, "structure": {"cell": {"a": 6.549, "b": 7.651, "c": 6.81, "beta": 116.28}, "sites": [["Al", "4a", 0, 0, 0], ["S", "4e", 0, 0.3356, 0.25], ["O", "8f", 0.0803, 0.2257, 0.1201], ["O", "8f", 0.187, 0.448, 0.3962], ["F", "4e", 0, 0.9234, 0.25]], "relaxed_in": "r²SCAN", "starting_structure": "a calculated one from the Open Quantum Materials Database"}, "ground_state": {"method": "r²SCAN", "program": "dft", "energy_above_hull_meV_per_atom": 0, "magnetic_order": "none"}, "notes_on_the_results": {"notes": ["The remaining notes are on the crystal's structure and ground state.", "The crystal's relaxation began in space group P-1 with 14 atoms in the primitive cell, and ended within 0.03 Å of the higher symmetry of space group C2/c."]}, "run_times": {"this_property": ["HSE06 single point (14 atoms, 18 k-points): 7 s on 16 vCPUs (AMD EPYC).", "HSE06 DFPT permittivity and Born charges with their ground state (14 atoms, 18 k-points, further k-points of its own for the field's response): 35 s on 16 vCPUs (AMD EPYC).", "Together these used 11 vCPU-minutes."]}}